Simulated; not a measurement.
{"formula": "Sb3Se4", "space_group": "C2/m", "property": "surface energy and work function", "of": {"face": "(2 0 -1)", "termination": "Se, with Sb at 0.91 Å, Se at 2.36 Å and Sb at 3.44 Å beneath it as cut"}, "method": {"name": "r²SCAN+rVV10 on a slab", "program": "dft", "known_error": "In our r²SCAN tests, work functions were 0.2 eV too low on average and up to 0.7 (37 faces of 16 crystals), and five elements' mean surface energies within 21% of measurement; compounds' are untested."}, "notes": ["The surface stress is rough: in our test on one face of a metal, it went from 0.8 to 1.9 N/m with the mesh and the thickness.", "Layers, chains or molecules can stay where the learned potential left them, with forces under the limit, so the outer atoms' moves are unsure.", "The cut isn't flat, but goes round some atoms.", "The cut breaks 11.8 Sb–Se (2.89 to 3.13 Å) bonds per nm², for the two new faces together.", "The slab is bare and stoichiometric. A learned potential (PET-OMat) chose its cut and starting positions, from which r²SCAN+rVV10 relaxed it. A reconstruction may have been missed, and no other thickness was tried.", "The values leave out spin–orbit coupling."], "caution": "Some of these results are doubtful; see the notes after them.", "structure": {"cell": {"a": 7.668, "b": 3.958, "c": 12.992, "beta": 101.18}, "sites": [["Sb", "2a", 0, 0, 0], ["Sb", "4i", 0.4705, 0, 0.2779], ["Se", "4i", 0.1463, 0, 0.3917], ["Se", "4i", 0.2938, 0, 0.8706]], "relaxed_in": "r²SCAN+rVV10", "starting_structure": "a calculated one from the Alexandria database", "slab": {"atoms": 28, "thickness_A": 15.3, "surface_cell": {"a": 3.96, "b": 12.96, "gamma": 81.2}}}, "values": {"surface_energy_J_per_m2": 0.27, "work_function_eV": 4.33, "tensile_surface_stress_averaged_over_directions_N_per_m": 0.3, "outer_atoms_move_out_from_slab_middle_A": {"Se": -0.89}}, "ground_state": {"method": "r²SCAN+rVV10", "program": "dft", "energy_above_hull_meV_per_atom": 95, "magnetic_order": "none"}, "notes_on_the_results": {"notes": ["Relaxing moves Se atoms by up to 1.1 Å, so the values are of a face that has rearranged, and may no longer end as it was cut.", "Another cut of this face gives 0.22 J/m²."]}, "run_times": {"this_property": ["The learned potential PET-OMat, first guess at the structure, which DFT may not use (7 atoms): 10 s on 4 vCPUs (AMD EPYC).", "The learned potential PET-OMat, screening and relaxations of candidate slabs, 3 runs (at most 112 atoms): from 35 s (1 face) to 5.0 min (15 faces) on 16 vCPUs (AMD EPYC), summing to 6.9 min.", "r²SCAN+rVV10 relaxation in a fixed cell (7 atoms, 100 k-points, cell with vacuum, 5 steps): 14 s on 4 vCPUs (AMD EPYC 9R45).", "r²SCAN+rVV10 relaxation in a fixed cell (28 atoms, 27 k-points, cell with vacuum, 8 steps): 94 s on 16 vCPUs (AMD EPYC).", "r²SCAN+rVV10 single point, 3 runs (7 atoms): from 18 s (196 k-points, cell with vacuum) to 2.4 min (1,235 k-points) on 4 vCPUs, summing to 3.8 min.", "r²SCAN+rVV10 single point (28 atoms, 65 k-points, cell with vacuum): 67 s on 16 vCPUs (AMD EPYC).", "r²SCAN+rVV10 relaxation in a fixed cell (28 atoms, 30 k-points, cell with vacuum, 9 steps): 6 s on one H100 GPU.", "r²SCAN+rVV10 relaxation in a fixed cell (28 atoms, 30 k-points, cell with vacuum, 9 steps): 2.4 min on 16 vCPUs (Intel Xeon).", "r²SCAN+rVV10 single point, 2 runs: 4.2 min (28 atoms, 70 k-points, cell with vacuum) and 4.6 min (7 atoms, 1,190 k-points) on 4 vCPUs.", "r²SCAN+rVV10 single point (28 atoms, 70 k-points, cell with vacuum): 1.9 min on 16 vCPUs (Intel Xeon).", "r²SCAN+rVV10 single point with band energies, 2 runs (28 atoms, cell with vacuum): 98 s (70 k-points, bands at 24 k-points) and 2.8 min (65 k-points, bands at 26 k-points) on 16 vCPUs (Intel Xeon).", "Together these used 5.8 vCPU-hours and 6 s of an H100.", "These runs were for 4 cuts of its faces together."]}}